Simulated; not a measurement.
{"formula": "SbPO4", "space_group": "P2_1/m", "property": "effective masses", "method": {"name": "r²SCAN+rVV10 without spin–orbit coupling or phonons, as the bare bands' conductivity masses, averaged over each edge's carriers at 300 K", "program": "The DFT code and BoltzTraP2 26.3.1", "known_error": "In our tests against HSE06 with spin–orbit coupling, r²SCAN's mean masses were 8% off for the electrons of 12 semiconductors and 13% off for the holes of nine, which were mostly too light."}, "notes": ["The layers lie in the ab plane.", "A carrier's mass is the harmonic mean over directions.", "The distance to the next band is the least at one k-point, among the states within 0.1 eV of the edge.", "Spin–orbit coupling on its heavy atoms can change the masses markedly.", "Coordinates of k are in the reciprocal axes of the conventional cell.", "The remaining notes are on the crystal's structure and ground state.", "The gap in r²SCAN+rVV10 is typically 20 to 30% too narrow, by our tests."], "structure": {"cell": {"a": 4.728, "b": 6.761, "c": 5.069, "beta": 94.91}, "sites": [["Sb", "2e", 0.2044, 0.25, 0.1733], ["P", "2e", 0.7227, 0.25, 0.6083], ["O", "2e", 0.3948, 0.25, 0.5523], ["O", "2e", 0.8277, 0.25, 0.3251], ["O", "4f", 0.1758, 0.5698, 0.2301]], "relaxed_in": "r²SCAN+rVV10", "starting_structure": "a calculated one from the Materials Project"}, "values": {"electron_mass_mₑ": 2.3, "electron_masses_by_direction_mₑ": {"at 24° from the normal to the ab plane": 1.2, "along b": 3.5, "at 24° from a": 4.7}, "electron_mass_within_layers_mₑ": 3.3, "electron_density_of_states_mass_mₑ": 3.3, "effective_density_of_conduction_states_at_300_K_per_cm3": 1.5e+20, "conduction_bottom_at": "zone-boundary point k = (0.5, 0, 0)", "distance_to_the_next_conduction_band_eV": 0.03, "hole_mass_mₑ": 0.99, "hole_masses_by_direction_mₑ": {"along b": 0.68, "at 2° from the normal to the ab plane": 0.86, "at 2° from a": 2.5}, "hole_mass_within_layers_mₑ": 1.1, "hole_density_of_states_mass_mₑ": 1.7, "effective_density_of_valence_states_at_300_K_per_cm3": 5.7e+19, "valence_top_at": "near k = (0.03, 0.46, −0.5)", "distance_to_the_next_valence_band_eV": 0.0}, "ground_state": {"method": "r²SCAN+rVV10", "program": "dft", "energy_above_hull_meV_per_atom": 0, "magnetic_order": "none"}, "run_times": {"this_property": ["r²SCAN+rVV10 single point with band energies, 5 runs (12 atoms, 60 k-points): from 4 s (bands at 105 k-points) to 12 s (bands at 257 k-points) on 16 vCPUs (AMD EPYC), summing to 42 s.", "r²SCAN+rVV10 single point with band energies (12 atoms, 60 k-points, bands at 2 k-points): 7 s on 4 vCPUs (AMD EPYC).", "BoltzTraP2, band interpolation and Boltzmann transport (12 atoms, 4 bands, 614 irreducible k-points): 6 s on 4 vCPUs (Intel Xeon).", "Together these used 12 vCPU-minutes."]}}